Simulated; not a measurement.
{"material": "amorphous B₀.₆Al₀.₄O₀.₉₁N₀.₃₉ on 4H-SiC", "family": "amorphous insulators on GaN and silicon carbide", "design": {"channel": "4H-SiC", "host": "B", "guest": "Al", "share": 0.4, "nitrogen": 0.3}, "what": "one periodic stack of amorphous B₀.₆Al₀.₄O₀.₉₁N₀.₃₉ and 4H-SiC(0001), with two interfaces", "formula": "Al22B33C120H24N25O57Si120", "method": "Quenched from the melt with the learned potential PET-MAD, and partly relaxed in r²SCAN with the channel's inner planes held. The barriers use this stack's line-up, HSE06 edges for the channel, and dielectric-dependent PBE0 edges for the vibrating glass. The channel is two mirrored halves, whose backs are capped with hydrogen and face each other across a gap.", "check_against_measurements": {"summary": "Barriers for holes were compared with 18 photoemission values from three groups, mostly of simple oxides on GaN. A change of insulator within one group's values was 0.63 eV off, against 1.03 eV for predicting no change, but among the metal oxides alone it was hardly better than predicting no change. Barriers for electrons failed the same check (1.6 eV off, no better than no change), and oxynitrides, the interface's own dipole and the other properties are unchecked.", "properties": {"barrier for holes": {"bar": "missed, with an error in a change of 0.63 eV, where 0.5 was allowed and predicting no change gives 1.03", "least_change_taken_as_resolved": "0.65 eV"}}, "failed": {"barrier for electrons": "an error in a change of 1.63 eV, against a bar of 0.50 and 1.60 for predicting no change"}}, "known_limit": "Against 12 measured cases on GaN and SiC, ten of this method's conduction edges were within about 0.8 eV, as often high as low. MgO's was about 3 eV too low, and that of an oxide of Al and Ti 1.5 eV too high. So a change in the barrier for electrons between insulators was no better than predicting none.", "caveats": ["By our own rule, a cell is partly crystallised if its cations' strongest Bragg peak is over half a perfect crystal's. Glassy ones have 0.15 to 0.4 of it, and some lie between.", "The hybrid's gaps of these glasses can miss those of real films by about 2 eV either way. Silica's is 9.9 eV against a measured 8.9 (Afanas'ev and Stesmans, 2000), and MgO's barriers on GaN are 2.3 eV for holes and 0.1 for electrons, against a measured 1.2 and 2.8 (Supardan and colleagues, 2019)."], "quench_ps": 13.8, "partly_crystallised": false, "strongest_bragg_peak_of_the_cations": 0.182, "barriers_ev": {"electrons": 2.27, "holes": 1.144}, "r2scan_gap_at_one_k_point_ev": 2.195, "largest_force_left_ev_angstrom": 0.058, "structure_from_learned_potential": {"lattice_angstrom": [[9.228, 5.328, 0.0], [-9.228, 5.328, 0.0], [0.0, 0.0, 45.086]], "sites_fractional": [["Si", 0.0008, 0.5058, 0.6075], ["Si", 0.1642, 0.8421, 0.6091], ["Si", 0.9952, 0.0001, 0.607], ["Si", 0.156, 0.3271, 0.6073], ["Si", 0.3334, 0.6704, 0.6086], ["Si", 0.3336, 0.1721, 0.6073], ["Si", 0.498, 0.5041, 0.6086], ["Si", 0.6674, 0.8427, 0.6069], ["Si", 0.4878, 0.001, 0.6072], ["Si", 0.6739, 0.3425, 0.6106], ["Si", 0.8288, 0.6671, 0.6086], ["Si", 0.8252, 0.1641, 0.6055], ["C", 0.1684, 0.6735, 0.595], ["C", 0.3281, 0.0043, 0.5926], ["C", 0.1629, 0.1655, 0.5935], ["C", 0.3274, 0.4982, 0.595], ["C", 0.4988, 0.8379, 0.594], ["C", 0.5044, 0.3399, 0.595], ["C", 0.6635, 0.6717, 0.5946], ["C", 0.8323, 0.0022, 0.5922], ["C", 0.6601, 0.169, 0.5948], ["C", 0.8343, 0.505, 0.5936], ["C", 0.9949, 0.8334, 0.5947], ["C", 0.9944, 0.3329, 0.5935], ["Si", 0.1672, 0.6682, 0.5527], ["Si", 0.3324, 0.0007, 0.5516], ["Si", 0.1659, 0.1662, 0.5518], ["Si", 0.3322, 0.4993, 0.5525], ["Si", 0.4998, 0.834, 0.552], ["Si", 0.5017, 0.3348, 0.5527], ["Si", 0.6659, 0.6672, 0.5523], ["Si", 0.8332, 0.0, 0.551], ["Si", 0.665, 0.1677, 0.5523], ["Si", 0.8332, 0.5008, 0.5522], ["Si", 0.9993, 0.8329, 0.5524], ["Si", 0.9992, 0.3332, 0.5518], ["C", 0.1667, 0.5, 0.5381], ["C", 0.3333, 0.8333, 0.5381], ["C", 0.1667, 1.0, 0.5381], ["C", 0.3333, 0.3333, 0.5381], ["C", 0.5, 0.6667, 0.5381], ["C", 0.5, 0.1667, 0.5381], ["C", 0.6667, 0.5, 0.5381], ["C", 0.8333, 0.8333, 0.5381], ["C", 0.6667, 1.0, 0.5381], ["C", 0.8333, 0.3333, 0.5381], ["C", 0.0, 0.6667, 0.5381], ["C", 0.0, 0.1667, 0.5381], ["Si", 0.1667, 0.5, 0.4961], ["Si", 0.3333, 0.8333, 0.4961], ["Si", 0.1667, 1.0, 0.4961], ["Si", 0.3333, 0.3333, 0.4961], ["Si", 0.5, 0.6667, 0.4961], ["Si", 0.5, 0.1667, 0.4961], ["Si", 0.6667, 0.5, 0.4961], ["Si", 0.8333, 0.8333, 0.4961], ["Si", 0.6667, 1.0, 0.4961], ["Si", 0.8333, 0.3333, 0.4961], ["Si", 0.0, 0.6667, 0.4961], ["Si", 0.0, 0.1667, 0.4961], ["C", 0.1667, 0.6667, 0.4821], ["C", 0.3333, 0.0, 0.4821], ["C", 0.1667, 0.1667, 0.4821], ["C", 0.3333, 0.5, 0.4821], ["C", 0.5, 0.8333, 0.4821], ["C", 0.5, 0.3333, 0.4821], ["C", 0.6667, 0.6667, 0.4821], ["C", 0.8333, 0.0, 0.4821], ["C", 0.6667, 0.1667, 0.4821], ["C", 0.8333, 0.5, 0.4821], ["C", 0.0, 0.8333, 0.4821], ["C", 0.0, 0.3333, 0.4821], ["Si", 0.1667, 0.6667, 0.4403], ["Si", 0.3333, 0.0, 0.4403], ["Si", 0.1667, 0.1667, 0.4403], ["Si", 0.3333, 0.5, 0.4403], ["Si", 0.5, 0.8333, 0.4403], ["Si", 0.5, 0.3333, 0.4403], ["Si", 0.6667, 0.6667, 0.4403], ["Si", 0.8333, 0.0, 0.4403], ["Si", 0.6667, 0.1667, 0.4403], ["Si", 0.8333, 0.5, 0.4403], ["Si", 0.0, 0.8333, 0.4403], ["Si", 0.0, 0.3333, 0.4403], ["C", 1.0, 0.5, 0.4264], ["C", 0.1667, 0.8333, 0.4264], ["C", 0.0, 0.0, 0.4264], ["C", 0.1667, 0.3333, 0.4264], ["C", 0.3333, 0.6667, 0.4264], ["C", 0.3333, 0.1667, 0.4264], ["C", 0.5, 0.5, 0.4264], ["C", 0.6667, 0.8333, 0.4264], ["C", 0.5, 1.0, 0.4264], ["C", 0.6667, 0.3333, 0.4264], ["C", 0.8333, 0.6667, 0.4264], ["C", 0.8333, 0.1667, 0.4264], ["Si", 1.0, 0.5, 0.3844], ["Si", 0.1667, 0.8333, 0.3844], ["Si", 0.0, 0.0, 0.3844], ["Si", 0.1667, 0.3333, 0.3844], ["Si", 0.3333, 0.6667, 0.3844], ["Si", 0.3333, 0.1667, 0.3844], ["Si", 0.5, 0.5, 0.3844], ["Si", 0.6667, 0.8333, 0.3844], ["Si", 0.5, 1.0, 0.3844], ["Si", 0.6667, 0.3333, 0.3844], ["Si", 0.8333, 0.6667, 0.3844], ["Si", 0.8333, 0.1667, 0.3844], ["C", 0.1667, 0.6667, 0.3705], ["C", 0.3333, 0.0, 0.3705], ["C", 0.1667, 0.1667, 0.3705], ["C", 0.3333, 0.5, 0.3705], ["C", 0.5, 0.8333, 0.3705], ["C", 0.5, 0.3333, 0.3705], ["C", 0.6667, 0.6667, 0.3705], ["C", 0.8333, 0.0, 0.3705], ["C", 0.6667, 0.1667, 0.3705], ["C", 0.8333, 0.5, 0.3705], ["C", 0.0, 0.8333, 0.3705], ["C", 0.0, 0.3333, 0.3705], ["H", 0.1667, 0.6667, 0.3467], ["H", 0.3333, 0.0, 0.3467], ["H", 0.1667, 0.1667, 0.3467], ["H", 0.3333, 0.5, 0.3467], ["H", 0.5, 0.8333, 0.3467], ["H", 0.5, 0.3333, 0.3467], ["H", 0.6667, 0.6667, 0.3467], ["H", 0.8333, 0.0, 0.3467], ["H", 0.6667, 0.1667, 0.3467], ["H", 0.8333, 0.5, 0.3467], ["H", 0.0, 0.8333, 0.3467], ["H", 0.0, 0.3333, 0.3467], ["Si", 0.0052, 0.5026, 0.0002], ["Si", 0.1759, 0.8385, 0.0003], ["Si", 0.0118, 0.0172, 0.0001], ["Si", 0.1751, 0.336, 0.0027], ["Si", 0.34, 0.6713, 0.0003], ["Si", 0.3381, 0.1644, 0.9986], ["Si", 0.5078, 0.5048, 0.0007], ["Si", 0.6816, 0.8429, 0.9988], ["Si", 0.505, 0.999, 0.0001], ["Si", 0.671, 0.3342, 0.9997], ["Si", 0.8414, 0.6735, 0.9991], ["Si", 0.8328, 0.165, 0.0009], ["C", 0.1726, 0.6698, 0.0141], ["C", 0.3396, 0.0018, 0.0142], ["C", 0.1777, 0.1729, 0.015], ["C", 0.3387, 0.5048, 0.0142], ["C", 0.508, 0.8341, 0.0136], ["C", 0.5039, 0.3343, 0.0128], ["C", 0.6751, 0.6722, 0.0131], ["C", 0.8417, 0.0061, 0.0153], ["C", 0.6689, 0.1684, 0.0142], ["C", 0.8374, 0.5034, 0.0133], ["C", 0.0078, 0.842, 0.0124], ["C", 0.0036, 0.334, 0.013], ["Si", 0.1679, 0.6675, 0.056], ["Si", 0.3342, 0.0003, 0.0559], ["Si", 0.1685, 0.1672, 0.0564], ["Si", 0.3342, 0.5011, 0.0563], ["Si", 0.5015, 0.8333, 0.0557], ["Si", 0.5005, 0.333, 0.0554], ["Si", 0.6686, 0.6681, 0.0555], ["Si", 0.8345, 0.0007, 0.0563], ["Si", 0.6667, 0.1667, 0.056], ["Si", 0.8336, 0.5007, 0.0556], ["Si", 0.001, 0.835, 0.0553], ["Si", 0.0001, 0.3331, 0.0558], ["C", 0.1667, 0.5, 0.0697], ["C", 0.3333, 0.8333, 0.0697], ["C", 0.1667, 1.0, 0.0697], ["C", 0.3333, 0.3333, 0.0697], ["C", 0.5, 0.6667, 0.0697], ["C", 0.5, 0.1667, 0.0697], ["C", 0.6667, 0.5, 0.0697], ["C", 0.8333, 0.8333, 0.0697], ["C", 0.6667, 1.0, 0.0697], ["C", 0.8333, 0.3333, 0.0697], ["C", 0.0, 0.6667, 0.0697], ["C", 0.0, 0.1667, 0.0697], ["Si", 0.1667, 0.5, 0.1117], ["Si", 0.3333, 0.8333, 0.1117], ["Si", 0.1667, 1.0, 0.1117], ["Si", 0.3333, 0.3333, 0.1117], ["Si", 0.5, 0.6667, 0.1117], ["Si", 0.5, 0.1667, 0.1117], ["Si", 0.6667, 0.5, 0.1117], ["Si", 0.8333, 0.8333, 0.1117], ["Si", 0.6667, 1.0, 0.1117], ["Si", 0.8333, 0.3333, 0.1117], ["Si", 0.0, 0.6667, 0.1117], ["Si", 0.0, 0.1667, 0.1117], ["C", 0.1667, 0.6667, 0.1257], ["C", 0.3333, 0.0, 0.1257], ["C", 0.1667, 0.1667, 0.1257], ["C", 0.3333, 0.5, 0.1257], ["C", 0.5, 0.8333, 0.1257], ["C", 0.5, 0.3333, 0.1257], ["C", 0.6667, 0.6667, 0.1257], ["C", 0.8333, 0.0, 0.1257], ["C", 0.6667, 0.1667, 0.1257], ["C", 0.8333, 0.5, 0.1257], ["C", 0.0, 0.8333, 0.1257], ["C", 0.0, 0.3333, 0.1257], ["Si", 0.1667, 0.6667, 0.1675], ["Si", 0.3333, 0.0, 0.1675], ["Si", 0.1667, 0.1667, 0.1675], ["Si", 0.3333, 0.5, 0.1675], ["Si", 0.5, 0.8333, 0.1675], ["Si", 0.5, 0.3333, 0.1675], ["Si", 0.6667, 0.6667, 0.1675], ["Si", 0.8333, 0.0, 0.1675], ["Si", 0.6667, 0.1667, 0.1675], ["Si", 0.8333, 0.5, 0.1675], ["Si", 0.0, 0.8333, 0.1675], ["Si", 0.0, 0.3333, 0.1675], ["C", 1.0, 0.5, 0.1814], ["C", 0.1667, 0.8333, 0.1814], ["C", 0.0, 0.0, 0.1814], ["C", 0.1667, 0.3333, 0.1814], ["C", 0.3333, 0.6667, 0.1814], ["C", 0.3333, 0.1667, 0.1814], ["C", 0.5, 0.5, 0.1814], ["C", 0.6667, 0.8333, 0.1814], ["C", 0.5, 1.0, 0.1814], ["C", 0.6667, 0.3333, 0.1814], ["C", 0.8333, 0.6667, 0.1814], ["C", 0.8333, 0.1667, 0.1814], ["Si", 1.0, 0.5, 0.2234], ["Si", 0.1667, 0.8333, 0.2234], ["Si", 0.0, 0.0, 0.2234], ["Si", 0.1667, 0.3333, 0.2234], ["Si", 0.3333, 0.6667, 0.2234], ["Si", 0.3333, 0.1667, 0.2234], ["Si", 0.5, 0.5, 0.2234], ["Si", 0.6667, 0.8333, 0.2234], ["Si", 0.5, 1.0, 0.2234], ["Si", 0.6667, 0.3333, 0.2234], ["Si", 0.8333, 0.6667, 0.2234], ["Si", 0.8333, 0.1667, 0.2234], ["C", 0.1667, 0.6667, 0.2374], ["C", 0.3333, 0.0, 0.2374], ["C", 0.1667, 0.1667, 0.2374], ["C", 0.3333, 0.5, 0.2374], ["C", 0.5, 0.8333, 0.2374], ["C", 0.5, 0.3333, 0.2374], ["C", 0.6667, 0.6667, 0.2374], ["C", 0.8333, 0.0, 0.2374], ["C", 0.6667, 0.1667, 0.2374], ["C", 0.8333, 0.5, 0.2374], ["C", 0.0, 0.8333, 0.2374], ["C", 0.0, 0.3333, 0.2374], ["H", 0.1667, 0.6667, 0.2611], ["H", 0.3333, 0.0, 0.2611], ["H", 0.1667, 0.1667, 0.2611], ["H", 0.3333, 0.5, 0.2611], ["H", 0.5, 0.8333, 0.2611], ["H", 0.5, 0.3333, 0.2611], ["H", 0.6667, 0.6667, 0.2611], ["H", 0.8333, 0.0, 0.2611], ["H", 0.6667, 0.1667, 0.2611], ["H", 0.8333, 0.5, 0.2611], ["H", 0.0, 0.8333, 0.2611], ["H", 0.0, 0.3333, 0.2611], ["O", 0.8837, 0.5463, 0.7146], ["B", 0.9705, 0.4176, 0.8779], ["O", 0.6695, 0.3111, 0.7143], ["Al", 0.2305, 0.6155, 0.8558], ["B", 0.7386, 0.4571, 0.7149], ["O", 0.4996, 0.5121, 0.965], ["O", 0.3915, 0.5989, 0.8529], ["O", 0.2826, 0.7952, 0.8614], ["N", 0.4848, 0.8027, 0.9054], ["N", 0.9239, 0.7497, 0.8748], ["B", 0.768, 0.6179, 0.9353], ["Al", 0.5021, 0.6843, 0.6632], ["O", 0.8124, 0.6667, 0.645], ["O", 0.0314, 0.8745, 0.7768], ["B", 0.5566, 0.4609, 0.7354], ["B", 0.2868, 0.3199, 0.7238], ["B", 0.5077, 0.1595, 0.8055], ["N", 0.4041, 0.4117, 0.7418], ["B", 0.969, 0.6826, 0.7283], ["N", 0.8766, 0.2743, 0.8929], ["O", 0.2915, 0.7635, 0.7251], ["O", 0.0671, 0.0173, 0.8675], ["O", 0.8129, 0.1471, 0.9644], ["O", 0.802, 0.1354, 0.6416], ["B", 0.2065, 0.7161, 0.8041], ["B", 0.7857, 0.7379, 0.8847], ["Al", 0.4145, 0.63, 0.8135], ["N", 0.5891, 0.7837, 0.8059], ["O", 0.3334, 0.9364, 0.689], ["O", 0.8971, 0.9246, 0.8267], ["B", 0.2391, 0.8236, 0.7072], ["B", 0.9501, 0.8805, 0.7543], ["B", 0.3227, 0.9338, 0.6588], ["O", 0.8887, 0.3368, 0.683], ["B", 0.6045, 0.8188, 0.7749], ["B", 0.985, 0.0312, 0.8446], ["O", 0.0659, 0.9284, 0.9154], ["B", 0.6789, 0.3483, 0.9343], ["O", 0.0885, 0.7767, 0.7048], ["O", 0.7669, 0.7231, 0.9165], ["O", 0.5181, 0.6966, 0.7018], ["Al", 0.9654, 0.1638, 0.7584], ["B", 0.0332, 0.1511, 0.6587], ["O", 0.4531, 0.9846, 0.6431], ["B", 0.717, 0.2002, 0.8937], ["O", 0.0284, 0.6706, 0.7553], ["O", 0.4527, 0.077, 0.7804], ["B", 0.3857, 0.4903, 0.766], ["N", 0.8019, 0.1598, 0.742], ["O", 0.3228, 0.8217, 0.7883], ["O", 0.3255, 0.142, 0.9629], ["N", 0.6853, 0.7682, 0.8705], ["O", 0.1804, 0.8271, 0.9633], ["O", 0.2198, 0.5002, 0.697], ["O", 0.9236, 0.9893, 0.7514], ["Al", 0.4861, 0.6465, 0.886], ["O", 0.3193, 0.2075, 0.9063], ["B", 0.9159, 0.1828, 0.8211], ["N", 0.9212, 0.5174, 0.8658], ["Al", 0.665, 0.5088, 0.6645], ["Al", 0.3412, 0.6332, 0.7213], ["O", 0.6416, 0.4792, 0.7589], ["B", 0.0287, 0.9025, 0.8851], ["N", 0.7106, 0.3708, 0.6489], ["Al", 0.3524, 0.5064, 0.9475], ["O", 0.1126, 0.4627, 0.8756], ["O", 0.99, 0.1622, 0.8443], ["N", 0.3915, 0.4782, 0.909], ["Al", 0.6018, 0.4691, 0.7972], ["O", 0.6691, 0.3216, 0.9635], ["Al", 0.2594, 0.0437, 0.9296], ["N", 0.9956, 0.4898, 0.6447], ["O", 0.6501, 0.7648, 0.753], ["N", 0.9724, 0.0007, 0.6466], ["O", 0.3551, 0.6765, 0.6444], ["O", 0.0049, 0.164, 0.6883], ["B", 0.6538, 0.1095, 0.8424], ["O", 0.3361, 0.1904, 0.6429], ["Al", 0.9088, 0.6251, 0.8333], ["O", 0.0578, 0.2421, 0.9223], ["O", 0.5298, 0.0884, 0.8298], ["B", 0.9593, 0.6334, 0.8857], ["Al", 0.3289, 0.3326, 0.66], ["B", 0.8233, 0.8892, 0.66], ["Al", 0.75, 0.2082, 0.7063], ["B", 0.7721, 0.0181, 0.9496], ["N", 0.4976, 0.5091, 0.6484], ["N", 0.6442, 0.5236, 0.7072], ["O", 0.5362, 0.2935, 0.8088], ["N", 0.8201, 0.0316, 0.9178], ["O", 0.3479, 0.9513, 0.9157], ["N", 0.5681, 0.9381, 0.7666], ["B", 0.9228, 0.187, 0.9094], ["B", 0.0851, 0.2012, 0.9493], ["O", 0.7079, 0.483, 0.9241], ["N", 0.7201, 0.8765, 0.9617], ["N", 0.0698, 0.707, 0.8081], ["N", 0.6304, 0.0656, 0.8748], ["O", 0.1112, 0.0239, 0.7038], ["B", 0.6833, 0.055, 0.7542], ["Al", 0.0826, 0.4218, 0.6717], ["O", 0.4995, 0.979, 0.9647], ["O", 0.4305, 0.4864, 0.7948], ["O", 0.3421, 0.6645, 0.9615], ["O", 0.0296, 0.6511, 0.9114], ["Al", 0.6731, 0.9226, 0.8915], ["Al", 0.7279, 0.7672, 0.8268], ["B", 0.8568, 0.4, 0.6581], ["O", 0.3065, 0.2875, 0.6964], ["O", 0.6731, 0.0404, 0.6861], ["Al", 0.0605, 0.8883, 0.6767], ["O", 0.7795, 0.1664, 0.8266], ["N", 0.0267, 0.0603, 0.9622], ["O", 0.1359, 0.2307, 0.7336], ["Al", 0.7032, 0.7291, 0.718], ["O", 0.9781, 0.2213, 0.7943], ["O", 0.0093, 0.5147, 0.9645], ["Al", 0.8903, 0.8914, 0.9409], ["B", 0.3553, 0.3396, 0.9061], ["B", 0.0858, 0.1309, 0.7078], ["O", 0.8288, 0.8363, 0.6865], ["B", 0.042, 0.7514, 0.7795], ["Al", 0.0273, 0.6711, 0.9484], ["B", 0.7073, 0.0205, 0.6594], ["O", 0.2339, 0.6099, 0.8157], ["O", 0.1916, 0.3358, 0.9645], ["O", 0.3347, 0.5796, 0.7596], ["N", 0.741, 0.6062, 0.8198], ["Al", 0.4206, 0.9167, 0.8831], ["B", 0.4422, 0.9427, 0.7791], ["N", 0.8645, 0.6934, 0.9599], ["N", 0.1783, 0.8747, 0.6465], ["Al", 0.406, 0.8432, 0.9391], ["N", 0.1368, 0.2971, 0.6465], ["O", 0.8862, 0.7636, 0.7341], ["O", 0.6469, 0.2429, 0.913], ["N", 0.6804, 0.8659, 0.6477]]}, "structure_after_r2scan": {"lattice_angstrom": [[9.228, 5.328, 0.0], [-9.228, 5.328, 0.0], [0.0, 0.0, 45.086]], "sites_fractional": [["Si", 0.9989, 0.5016, 0.6079], ["Si", 0.1623, 0.8381, 0.6092], ["Si", 0.9934, 0.9965, 0.6067], ["Si", 0.1539, 0.3231, 0.6073], ["Si", 0.3317, 0.6667, 0.6086], ["Si", 0.3321, 0.1687, 0.6072], ["Si", 0.4958, 0.4997, 0.6085], ["Si", 0.6654, 0.8381, 0.6067], ["Si", 0.4853, 0.9968, 0.6073], ["Si", 0.6724, 0.3381, 0.6105], ["Si", 0.8271, 0.663, 0.6084], ["Si", 0.8226, 0.1596, 0.6056], ["C", 0.1666, 0.6699, 0.5952], ["C", 0.3263, 0.001, 0.5927], ["C", 0.1613, 0.1623, 0.5933], ["C", 0.3256, 0.4948, 0.595], ["C", 0.4973, 0.8346, 0.594], ["C", 0.5029, 0.3365, 0.5949], ["C", 0.6617, 0.6676, 0.5945], ["C", 0.8305, 0.9988, 0.5921], ["C", 0.6581, 0.1651, 0.5947], ["C", 0.8331, 0.5016, 0.5936], ["C", 0.9932, 0.83, 0.5946], ["C", 0.9924, 0.3293, 0.5936], ["Si", 0.1669, 0.6676, 0.5527], ["Si", 0.3321, 0.0002, 0.5517], ["Si", 0.1656, 0.1655, 0.5518], ["Si", 0.3317, 0.4986, 0.5525], ["Si", 0.4996, 0.8336, 0.552], ["Si", 0.5016, 0.3343, 0.5526], ["Si", 0.6656, 0.6666, 0.5522], ["Si", 0.8329, 0.9995, 0.5511], ["Si", 0.6646, 0.1669, 0.5523], ["Si", 0.8332, 0.5003, 0.5522], ["Si", 0.999, 0.8324, 0.5523], ["Si", 0.9988, 0.3325, 0.5519], ["C", 0.1667, 0.5, 0.5381], ["C", 0.3333, 0.8333, 0.5381], ["C", 0.1667, 1.0, 0.5381], ["C", 0.3333, 0.3333, 0.5381], ["C", 0.5, 0.6667, 0.5381], ["C", 0.5, 0.1667, 0.5381], ["C", 0.6667, 0.5, 0.5381], ["C", 0.8333, 0.8333, 0.5381], ["C", 0.6667, 1.0, 0.5381], ["C", 0.8333, 0.3333, 0.5381], ["C", 0.0, 0.6667, 0.5381], ["C", 0.0, 0.1667, 0.5381], ["Si", 0.1667, 0.5, 0.4961], ["Si", 0.3333, 0.8333, 0.4961], ["Si", 0.1667, 1.0, 0.4961], ["Si", 0.3333, 0.3333, 0.4961], ["Si", 0.5, 0.6667, 0.4961], ["Si", 0.5, 0.1667, 0.4961], ["Si", 0.6667, 0.5, 0.4961], ["Si", 0.8333, 0.8333, 0.4961], ["Si", 0.6667, 1.0, 0.4961], ["Si", 0.8333, 0.3333, 0.4961], ["Si", 0.0, 0.6667, 0.4961], ["Si", 0.0, 0.1667, 0.4961], ["C", 0.1667, 0.6667, 0.4821], ["C", 0.3333, 0.0, 0.4821], ["C", 0.1667, 0.1667, 0.4821], ["C", 0.3333, 0.5, 0.4821], ["C", 0.5, 0.8333, 0.4821], ["C", 0.5, 0.3333, 0.4821], ["C", 0.6667, 0.6667, 0.4821], ["C", 0.8333, 0.0, 0.4821], ["C", 0.6667, 0.1667, 0.4821], ["C", 0.8333, 0.5, 0.4821], ["C", 0.0, 0.8333, 0.4821], ["C", 0.0, 0.3333, 0.4821], ["Si", 0.1667, 0.6667, 0.4403], ["Si", 0.3333, 0.0, 0.4403], ["Si", 0.1667, 0.1667, 0.4403], ["Si", 0.3333, 0.5, 0.4403], ["Si", 0.5, 0.8333, 0.4403], ["Si", 0.5, 0.3333, 0.4403], ["Si", 0.6667, 0.6667, 0.4403], ["Si", 0.8333, 0.0, 0.4403], ["Si", 0.6667, 0.1667, 0.4403], ["Si", 0.8333, 0.5, 0.4403], ["Si", 0.0, 0.8333, 0.4403], ["Si", 0.0, 0.3333, 0.4403], ["C", 1.0, 0.5, 0.4264], ["C", 0.1667, 0.8333, 0.4264], ["C", 0.0, 0.0, 0.4264], ["C", 0.1667, 0.3333, 0.4264], ["C", 0.3333, 0.6667, 0.4264], ["C", 0.3333, 0.1667, 0.4264], ["C", 0.5, 0.5, 0.4264], ["C", 0.6667, 0.8333, 0.4264], ["C", 0.5, 1.0, 0.4264], ["C", 0.6667, 0.3333, 0.4264], ["C", 0.8333, 0.6667, 0.4264], ["C", 0.8333, 0.1667, 0.4264], ["Si", 1.0, 0.5, 0.3844], ["Si", 0.1667, 0.8333, 0.3844], ["Si", 0.0, 0.0, 0.3844], ["Si", 0.1667, 0.3333, 0.3844], ["Si", 0.3333, 0.6667, 0.3844], ["Si", 0.3333, 0.1667, 0.3844], ["Si", 0.5, 0.5, 0.3844], ["Si", 0.6667, 0.8333, 0.3844], ["Si", 0.5, 1.0, 0.3844], ["Si", 0.6667, 0.3333, 0.3844], ["Si", 0.8333, 0.6667, 0.3844], ["Si", 0.8333, 0.1667, 0.3844], ["C", 0.1667, 0.6667, 0.3705], ["C", 0.3333, 0.0, 0.3705], ["C", 0.1667, 0.1667, 0.3705], ["C", 0.3333, 0.5, 0.3705], ["C", 0.5, 0.8333, 0.3705], ["C", 0.5, 0.3333, 0.3705], ["C", 0.6667, 0.6667, 0.3705], ["C", 0.8333, 0.0, 0.3705], ["C", 0.6667, 0.1667, 0.3705], ["C", 0.8333, 0.5, 0.3705], ["C", 0.0, 0.8333, 0.3705], ["C", 0.0, 0.3333, 0.3705], ["H", 0.1667, 0.6667, 0.3467], ["H", 0.3333, 0.0, 0.3467], ["H", 0.1667, 0.1667, 0.3467], ["H", 0.3333, 0.5, 0.3467], ["H", 0.5, 0.8333, 0.3467], ["H", 0.5, 0.3333, 0.3467], ["H", 0.6667, 0.6667, 0.3467], ["H", 0.8333, 0.0, 0.3467], ["H", 0.6667, 0.1667, 0.3467], ["H", 0.8333, 0.5, 0.3467], ["H", 0.0, 0.8333, 0.3467], ["H", 0.0, 0.3333, 0.3467], ["Si", 0.0033, 0.5, 0.0002], ["Si", 0.1731, 0.8358, 0.0004], ["Si", 0.0095, 0.0135, 0.0001], ["Si", 0.1725, 0.3325, 0.0024], ["Si", 0.3378, 0.6679, 0.0003], ["Si", 0.3361, 0.1614, 0.9986], ["Si", 0.5056, 0.5018, 0.0006], ["Si", 0.6787, 0.8393, 0.9991], ["Si", 0.5025, 0.9956, 1.0], ["Si", 0.6687, 0.3309, 0.9997], ["Si", 0.8385, 0.6692, 0.9993], ["Si", 0.8307, 0.1621, 0.0008], ["C", 0.171, 0.6675, 0.014], ["C", 0.3378, 0.999, 0.0142], ["C", 0.1758, 0.17, 0.015], ["C", 0.3364, 0.5015, 0.0141], ["C", 0.5057, 0.8312, 0.0137], ["C", 0.5022, 0.3319, 0.0128], ["C", 0.6726, 0.6688, 0.0133], ["C", 0.8396, 0.0034, 0.0154], ["C", 0.667, 0.1655, 0.0141], ["C", 0.8353, 0.4999, 0.0134], ["C", 0.0051, 0.8386, 0.0126], ["C", 0.002, 0.3315, 0.0129], ["Si", 0.1678, 0.6672, 0.0559], ["Si", 0.334, 0.9998, 0.0558], ["Si", 0.1682, 0.1668, 0.0563], ["Si", 0.3338, 0.5006, 0.0562], ["Si", 0.501, 0.8327, 0.0556], ["Si", 0.5001, 0.3325, 0.0553], ["Si", 0.6681, 0.6674, 0.0555], ["Si", 0.8343, 0.0004, 0.0562], ["Si", 0.6662, 0.1661, 0.0558], ["Si", 0.8331, 0.5, 0.0555], ["Si", 0.0006, 0.8346, 0.0553], ["Si", 0.9998, 0.3325, 0.0557], ["C", 0.1667, 0.5, 0.0697], ["C", 0.3333, 0.8333, 0.0697], ["C", 0.1667, 1.0, 0.0697], ["C", 0.3333, 0.3333, 0.0697], ["C", 0.5, 0.6667, 0.0697], ["C", 0.5, 0.1667, 0.0697], ["C", 0.6667, 0.5, 0.0697], ["C", 0.8333, 0.8333, 0.0697], ["C", 0.6667, 1.0, 0.0697], ["C", 0.8333, 0.3333, 0.0697], ["C", 0.0, 0.6667, 0.0697], ["C", 0.0, 0.1667, 0.0697], ["Si", 0.1667, 0.5, 0.1117], ["Si", 0.3333, 0.8333, 0.1117], ["Si", 0.1667, 1.0, 0.1117], ["Si", 0.3333, 0.3333, 0.1117], ["Si", 0.5, 0.6667, 0.1117], ["Si", 0.5, 0.1667, 0.1117], ["Si", 0.6667, 0.5, 0.1117], ["Si", 0.8333, 0.8333, 0.1117], ["Si", 0.6667, 1.0, 0.1117], ["Si", 0.8333, 0.3333, 0.1117], ["Si", 0.0, 0.6667, 0.1117], ["Si", 0.0, 0.1667, 0.1117], ["C", 0.1667, 0.6667, 0.1257], ["C", 0.3333, 0.0, 0.1257], ["C", 0.1667, 0.1667, 0.1257], ["C", 0.3333, 0.5, 0.1257], ["C", 0.5, 0.8333, 0.1257], ["C", 0.5, 0.3333, 0.1257], ["C", 0.6667, 0.6667, 0.1257], ["C", 0.8333, 0.0, 0.1257], ["C", 0.6667, 0.1667, 0.1257], ["C", 0.8333, 0.5, 0.1257], ["C", 0.0, 0.8333, 0.1257], ["C", 0.0, 0.3333, 0.1257], ["Si", 0.1667, 0.6667, 0.1675], ["Si", 0.3333, 0.0, 0.1675], ["Si", 0.1667, 0.1667, 0.1675], ["Si", 0.3333, 0.5, 0.1675], ["Si", 0.5, 0.8333, 0.1675], ["Si", 0.5, 0.3333, 0.1675], ["Si", 0.6667, 0.6667, 0.1675], ["Si", 0.8333, 0.0, 0.1675], ["Si", 0.6667, 0.1667, 0.1675], ["Si", 0.8333, 0.5, 0.1675], ["Si", 0.0, 0.8333, 0.1675], ["Si", 0.0, 0.3333, 0.1675], ["C", 1.0, 0.5, 0.1814], ["C", 0.1667, 0.8333, 0.1814], ["C", 0.0, 0.0, 0.1814], ["C", 0.1667, 0.3333, 0.1814], ["C", 0.3333, 0.6667, 0.1814], ["C", 0.3333, 0.1667, 0.1814], ["C", 0.5, 0.5, 0.1814], ["C", 0.6667, 0.8333, 0.1814], ["C", 0.5, 1.0, 0.1814], ["C", 0.6667, 0.3333, 0.1814], ["C", 0.8333, 0.6667, 0.1814], ["C", 0.8333, 0.1667, 0.1814], ["Si", 1.0, 0.5, 0.2234], ["Si", 0.1667, 0.8333, 0.2234], ["Si", 0.0, 0.0, 0.2234], ["Si", 0.1667, 0.3333, 0.2234], ["Si", 0.3333, 0.6667, 0.2234], ["Si", 0.3333, 0.1667, 0.2234], ["Si", 0.5, 0.5, 0.2234], ["Si", 0.6667, 0.8333, 0.2234], ["Si", 0.5, 1.0, 0.2234], ["Si", 0.6667, 0.3333, 0.2234], ["Si", 0.8333, 0.6667, 0.2234], ["Si", 0.8333, 0.1667, 0.2234], ["C", 0.1667, 0.6667, 0.2374], ["C", 0.3333, 0.0, 0.2374], ["C", 0.1667, 0.1667, 0.2374], ["C", 0.3333, 0.5, 0.2374], ["C", 0.5, 0.8333, 0.2374], ["C", 0.5, 0.3333, 0.2374], ["C", 0.6667, 0.6667, 0.2374], ["C", 0.8333, 0.0, 0.2374], ["C", 0.6667, 0.1667, 0.2374], ["C", 0.8333, 0.5, 0.2374], ["C", 0.0, 0.8333, 0.2374], ["C", 0.0, 0.3333, 0.2374], ["H", 0.1667, 0.6667, 0.2611], ["H", 0.3333, 0.0, 0.2611], ["H", 0.1667, 0.1667, 0.2611], ["H", 0.3333, 0.5, 0.2611], ["H", 0.5, 0.8333, 0.2611], ["H", 0.5, 0.3333, 0.2611], ["H", 0.6667, 0.6667, 0.2611], ["H", 0.8333, 0.0, 0.2611], ["H", 0.6667, 0.1667, 0.2611], ["H", 0.8333, 0.5, 0.2611], ["H", 0.0, 0.8333, 0.2611], ["H", 0.0, 0.3333, 0.2611], ["O", 0.8796, 0.533, 0.7154], ["B", 0.9644, 0.4066, 0.8785], ["O", 0.6654, 0.2984, 0.7146], ["Al", 0.2249, 0.6018, 0.8559], ["B", 0.7344, 0.4444, 0.7151], ["O", 0.4976, 0.5089, 0.965], ["O", 0.3864, 0.5867, 0.8527], ["O", 0.2758, 0.7808, 0.8618], ["N", 0.4804, 0.792, 0.9056], ["N", 0.9164, 0.7365, 0.8751], ["B", 0.7621, 0.6103, 0.9358], ["Al", 0.4983, 0.6772, 0.6633], ["O", 0.8089, 0.6599, 0.6448], ["O", 0.0172, 0.8571, 0.7779], ["B", 0.5512, 0.4483, 0.7357], ["B", 0.2816, 0.3068, 0.7236], ["B", 0.4991, 0.1415, 0.8056], ["N", 0.3984, 0.3991, 0.7417], ["B", 0.9652, 0.6704, 0.7286], ["N", 0.8712, 0.2632, 0.8933], ["O", 0.2851, 0.7483, 0.7256], ["O", 0.0592, 0.0039, 0.8675], ["O", 0.8104, 0.1409, 0.9644], ["O", 0.7968, 0.1275, 0.6415], ["B", 0.1961, 0.698, 0.8043], ["B", 0.7789, 0.7263, 0.8848], ["Al", 0.4045, 0.613, 0.8129], ["N", 0.58, 0.7659, 0.8053], ["O", 0.3299, 0.9206, 0.6892], ["O", 0.8872, 0.9111, 0.827], ["B", 0.2341, 0.8087, 0.7074], ["B", 0.9418, 0.8661, 0.7546], ["B", 0.3176, 0.9236, 0.6591], ["O", 0.8846, 0.3258, 0.683], ["B", 0.5982, 0.8039, 0.7747], ["B", 0.977, 0.0178, 0.8446], ["O", 0.0595, 0.9174, 0.9155], ["B", 0.6743, 0.3408, 0.9343], ["O", 0.0838, 0.7634, 0.705], ["O", 0.7604, 0.7143, 0.9167], ["O", 0.5143, 0.685, 0.7019], ["Al", 0.9584, 0.1502, 0.7583], ["B", 0.0307, 0.1426, 0.6589], ["O", 0.448, 0.977, 0.6431], ["B", 0.7122, 0.1899, 0.8941], ["O", 0.0255, 0.6605, 0.7557], ["O", 0.4412, 0.0577, 0.7809], ["B", 0.3797, 0.4745, 0.7664], ["N", 0.7936, 0.1437, 0.7419], ["O", 0.3135, 0.8026, 0.7885], ["O", 0.3227, 0.1362, 0.9631], ["N", 0.679, 0.7567, 0.8706], ["O", 0.173, 0.8257, 0.9634], ["O", 0.2158, 0.4891, 0.6972], ["O", 0.9187, 0.9768, 0.7509], ["Al", 0.4805, 0.6348, 0.8858], ["O", 0.3123, 0.1951, 0.9068], ["B", 0.9109, 0.1719, 0.821], ["N", 0.9119, 0.5032, 0.8665], ["Al", 0.6617, 0.5009, 0.6644], ["Al", 0.3378, 0.6206, 0.7217], ["O", 0.6341, 0.466, 0.7595], ["B", 0.0219, 0.8897, 0.8852], ["N", 0.7083, 0.3645, 0.6489], ["Al", 0.3497, 0.4999, 0.9473], ["O", 0.1065, 0.4518, 0.8761], ["O", 0.9849, 0.1499, 0.844], ["N", 0.386, 0.467, 0.909], ["Al", 0.5939, 0.4521, 0.7977], ["O", 0.6655, 0.3153, 0.9636], ["Al", 0.2536, 0.0319, 0.9305], ["N", 0.9924, 0.4832, 0.6451], ["O", 0.6475, 0.7535, 0.7528], ["N", 0.9689, 0.9943, 0.6464], ["O", 0.3527, 0.67, 0.6444], ["O", 0.0015, 0.1532, 0.6886], ["B", 0.6491, 0.0971, 0.8427], ["O", 0.3339, 0.1869, 0.6427], ["Al", 0.9, 0.6101, 0.834], ["O", 0.0557, 0.2334, 0.922], ["O", 0.5243, 0.0719, 0.8298], ["B", 0.9521, 0.6208, 0.8861], ["Al", 0.3258, 0.3266, 0.6604], ["B", 0.8214, 0.8812, 0.6599], ["Al", 0.7452, 0.1957, 0.7061], ["B", 0.769, 0.0114, 0.9498], ["N", 0.495, 0.503, 0.6483], ["N", 0.64, 0.5109, 0.7074], ["O", 0.5282, 0.2761, 0.8091], ["N", 0.8166, 0.0227, 0.9181], ["O", 0.3428, 0.9402, 0.916], ["N", 0.5594, 0.9221, 0.7666], ["B", 0.9197, 0.1775, 0.9094], ["B", 0.0827, 0.1939, 0.9491], ["O", 0.7038, 0.4756, 0.9242], ["N", 0.7167, 0.8701, 0.9619], ["N", 0.0604, 0.6904, 0.8085], ["N", 0.6249, 0.055, 0.8753], ["O", 0.1067, 0.0115, 0.7037], ["B", 0.6745, 0.0389, 0.7541], ["Al", 0.0782, 0.4127, 0.672], ["O", 0.4964, 0.9724, 0.9646], ["O", 0.4212, 0.467, 0.7953], ["O", 0.3393, 0.6589, 0.9616], ["O", 0.0268, 0.6427, 0.9114], ["Al", 0.6684, 0.9117, 0.8919], ["Al", 0.7195, 0.752, 0.8266], ["B", 0.8536, 0.3922, 0.6584], ["O", 0.3032, 0.2761, 0.6963], ["O", 0.6683, 0.0297, 0.6859], ["Al", 0.0527, 0.8745, 0.6772], ["O", 0.7755, 0.1576, 0.8271], ["N", 0.0244, 0.0537, 0.9621], ["O", 0.1313, 0.217, 0.7337], ["Al", 0.6991, 0.7166, 0.7181], ["O", 0.9718, 0.2094, 0.7941], ["O", 0.0072, 0.5128, 0.9646], ["Al", 0.8856, 0.8843, 0.941], ["B", 0.3481, 0.3274, 0.906], ["B", 0.0798, 0.1172, 0.7081], ["O", 0.8277, 0.8265, 0.6863], ["B", 0.0322, 0.7364, 0.7803], ["Al", 0.0246, 0.6672, 0.9481], ["B", 0.7039, 0.0114, 0.6591], ["O", 0.2234, 0.5918, 0.816], ["O", 0.1885, 0.3305, 0.9643], ["O", 0.3327, 0.5677, 0.7603], ["N", 0.7321, 0.5901, 0.8205], ["Al", 0.4135, 0.9045, 0.883], ["B", 0.4325, 0.9241, 0.7792], ["N", 0.8598, 0.6866, 0.9601], ["N", 0.1736, 0.8681, 0.6468], ["Al", 0.4062, 0.8361, 0.9391], ["N", 0.1326, 0.2897, 0.6466], ["O", 0.8819, 0.7508, 0.734], ["O", 0.6437, 0.2353, 0.9132], ["N", 0.6782, 0.8582, 0.6476]]}, "definitions": "The barrier for holes is the channel's valence edge less the insulator's, and that for electrons is the insulator's conduction edge less the channel's. By our own rule, the glass's valence edge passes over one filled level for every 20 anions, which in oxides usually puts it 0.2 to 0.7 eV under the highest, and with nitrogen can put it further. Its conduction edge passes over up to as many empty levels that are spread over fewer than ten atoms.", "run_times": ["r²SCAN and HSE06 on the channel's crystal (8 atoms): 8 s on 16 vCPUs (Intel Xeon).", "melt, quench and vibrations of the glass with PET-MAD, 6 runs (138 atoms): 3,059 to 3,346 s each on 4 vCPUs (AMD EPYC).", "r²SCAN relaxation of the glass in the DFT code, 6 runs (138 atoms): 122 to 780 s each on 16 vCPUs (AMD EPYC, Intel Xeon).", "levels of the glass in the DFT code, once with HSE06 and twice with dielectric-dependent PBE0, 6 runs (138 atoms): 186 to 564 s each on 16 vCPUs (AMD EPYC, Intel Xeon).", "melt and quench of the insulator on the channel with PET-MAD, 10 runs (305 atoms): 953 to 2,760 s each on 16 vCPUs (AMD EPYC, Intel Xeon).", "r²SCAN relaxation of the stack in the DFT code, 10 runs (401 atoms): 177 to 413 s each on 16 vCPUs (AMD EPYC, Intel Xeon)."]}